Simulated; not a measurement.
{"formula": "LaIrPN", "space_group": "P4/nmm", "property": "optical response and colour of a metal", "method": {"name": "r²SCAN", "program": "dft", "known_error": "In our tests on 21 metals, its reflectance near 633 nm missed the measured one by 4 percentage points in the median, but by 19 to 28 in copper, TiN and AuAl₂, and in an earlier test by 38 in VN."}, "notes": ["The spectrum is that of independent particles, without local fields or spin–orbit coupling. The free electrons' damping isn't calculated, but taken as 0.1 eV. The transitions between bands are smeared by 0.1 eV, and their lifetimes, which would smooth peaks and dips, are left out.", "A reflectance is a flat surface's at normal incidence, and the colour is that of its mirror reflection in daylight. They and ε are means over polarisations. The film is free-standing and has that mean ε, and the sunlight is AM1.5G. The sphere is far smaller than the wavelength, and a value for a range is a mean over photon energy. The dip is the lowest clear local minimum from 390 to 750 nm, and its place is only rough.", "r²SCAN misplaces the f levels of La, so the transitions from or to them are unreliable.", "The lowest plasmon is taken as the first energy at which ε₁ rises through zero with an ε₂ under 2, or under 5 if that zero is sharp. The strongest peak of energy loss can lie far higher. Over 8 eV ε₁ often grazes zero, so the plasmon can be many eV wide, and another zero could have counted. Its energy hasn't been tested against measurement."], "values": {"unscreened_plasma_energy_of_free_electrons_eV": 2.05, "least_unscreened_plasma_energy_over_polarisations_eV": 1.66, "polarisation_of_plasmon_and_onset": "along c", "lowest_plasmon_eV": 16.63, "interband_onset_eV": null, "reflectance_percent": {"450 nm": 29, "550 nm": 36, "633 nm": 40, "650 nm": 41}, "permittivity_at_633_nm": {"ε1": 9.8, "ε2": 12}, "dip_in_reflectance": {"wavelength_nm": 460, "reflectance_percent": 29}, "interband_ε2": {"0.5 eV": 18, "0.75 eV": 18, "1 eV": 12, "1.25 eV": 6.8, "1.5 eV": 5.0, "2 eV": 12, "3 eV": 6.5, "5 eV": 9.3}, "colour_CIELAB": {"L*": 67, "a*": 3, "b*": 9, "C*": 9}, "sunlight_absorbed_by_an_opaque_piece_percent": 64, "daylight_through_a_10_nm_film_percent": 41, "width_of_hyperbolic_range_eV": 0.0, "absorption_of_a_small_sphere_in_water_um2_per_um3": {"400 to 700 nm": 10, "700 to 1350 nm": 5.6}, "mean_interband_ε2_from_800_to_2500_nm": 12}, "structure": {"origin_choice": 2, "cell": {"a": 3.931, "c": 8.224}, "sites": [["La", "2c", 0.25, 0.25, 0.3349], ["Ir", "2a", 0.75, 0.25, 0], ["P", "2c", 0.25, 0.25, 0.84], ["N", "2c", 0.25, 0.25, 0.6367]], "relaxed_in": "r²SCAN", "starting_structure": "a calculated one from the Alexandria database"}, "ground_state": {"method": "r²SCAN", "program": "dft", "energy_above_hull_meV_per_atom": 0, "magnetic_order": "none"}, "notes_on_the_results": {"notes": ["The free electrons' plasma energy is 2.05 eV (1.7 across c and 2.7 along c). The plasmon is given for light polarised along c, where the crystal conducts best. That polarisation's ε₁ first rises through zero at 0.85 eV, but with an ε₂ of 16 that is too damped to count as a plasmon. The lowest zero that is sharp, or has little loss, is the plasmon at 16.63 eV.", "Up to 8 eV, the mean ε₂ of the transitions between bands has local peaks of 12 at 2.0 eV and 11 at 3.8 eV. For light polarised along c, the ε₂ of the transitions between bands is already over 1 at 0.3 eV, the lowest energy that is looked at, so no onset is given. A clear window, in which it stays under 1 just above the plasmon, is looked for only where the plasmon lies under 5 eV.", "At 633 nm, depending on the polarisation, it reflects 38% across c and 45% along c, a contrast of 7 points.", "Between 0.5 and 5 eV, a small sphere of it in water absorbs with its most prominent peak at 1.08 eV, where its cross-section for each volume is 8.6 μm² per μm³ and ε is 2.2 + 8.3i for the polarisation that absorbs most. By 5 eV that cross-section has risen further, to 36. The sphere's plasmon needs ε₁ near −3.5 and a small ε₂.", "From 0.31 eV to 0.84 eV, ε₁ is negative for one polarisation and positive for another, and that is the widest of several such stretches. But to count as hyperbolic it has to be larger in size than ε₂ in both, and no such range is 0.05 eV wide. Within that stretch it comes nearest at 0.42 eV, where ε is 9.0 + 20i across c and −15 + 30i along c."]}, "run_times": {"this_property": ["r²SCAN single point with independent-particle optics (8 atoms, 486 k-points, 73 empty bands): 11 min on 4 vCPUs (AMD EPYC)."]}}